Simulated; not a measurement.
{"formula": "Sr2Ir2Ga2B", "space_group": "C2/m", "property": "plasma frequency and Fermi velocity", "method": {"name": "r²SCAN", "program": "The DFT code and BoltzTraP2 26.3.1", "known_error": "In our tests on 28 metals, its plasma frequencies missed the measured ones by 13% in the median and were mostly too high, most of all in the magnets Fe and FeSn, at 1.7 and 2.6 times the measured."}, "notes": ["BoltzTraP2 interpolated the bands from 2944 irreducible k-points. The sums over the Fermi surface are at 300 K, without spin–orbit coupling. The plasma frequency is Drude's, unscreened. All electrons are taken to have one mean free path λ, which isn't calculated. Correlations that make electrons heavier are left out."], "structure": {"cell": {"a": 11.662, "b": 4.4, "c": 7.624, "beta": 131.36}, "sites": [["Sr", "4i", 0.435, 0, 0.1788], ["Ir", "4i", 0.2001, 0, 0.3082], ["Ga", "4i", 0.1753, 0, 0.6114], ["B", "2a", 0, 0, 0]], "relaxed_in": "r²SCAN", "starting_structure": "a calculated one from the Alexandria database"}, "values": {"plasma_frequency_eV": 3.17, "rms_fermi_velocity_1e5_m_per_s": 4.34, "resistivity_times_mean_free_path_1e-16_ohm_m2": 23.1, "lowest_plasma_frequency_eV": 2.37, "highest_plasma_frequency_eV": 3.68, "resistivity_times_mean_free_path_along_best_axis_1e-16_ohm_m2": 17.7, "resistivity_times_mean_free_path_along_worst_axis_1e-16_ohm_m2": 38.1}, "ground_state": {"method": "r²SCAN", "program": "dft", "energy_above_hull_meV_per_atom": 0, "magnetic_order": "none"}, "notes_on_the_results": {"notes": ["The plasma frequency is 3.68 eV at 12° from the normal to the bc plane, 3.32 along b and 2.37 at 12° from c, with a root mean square of 3.17. On their own k-mesh, these sums have 0.43 states per eV and atom at the Fermi level.", "The resistivity times λ is 17.7 × 10⁻¹⁶ Ω m² at 11° from the normal to the bc plane, 21.2 along b and 38.1 at 11° from c, with a harmonic mean of 23.1."]}, "run_times": {"this_property": ["r²SCAN single point with band energies, 8 runs (7 atoms, 375 k-points): from 9 s (bands at 152 k-points) to 26 s (bands at 1,472 k-points) on 16 vCPUs (AMD EPYC), summing to 2.1 min.", "BoltzTraP2, band interpolation and Boltzmann transport, 4 runs (7 atoms, 3 bands): from 4 s (152 irreducible k-points) to 58 s (2,944 irreducible k-points) on 4 vCPUs (AMD EPYC), summing to 73 s.", "Together these used 38 vCPU-minutes."]}}